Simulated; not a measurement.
{"material": "Ti₂AlN on ZnO(0001)", "family": "contacts to zinc oxide and gallium oxide", "design": {"semiconductor": "ZnO", "face": "(0001)", "contact": "Ti2AlN"}, "name": "Ti₂AlN on ZnO(0001)", "semiconductor": "ZnO", "semiconductor_face": "(0001)", "contact": "Ti2AlN", "contact_structure": "MAX phase", "contact_space_group": "P6_3/mmc", "spin": "none, so any magnetic order is left out", "terminating_element": null, "segregated_element": null, "method": "Periodic cells of alternating semiconductor and contact, each with two interfaces and its own orientation of the contact, which takes the strain. The learned potential PET-MAD chose each cell's endings and arrangement. Our DFT code then relaxed all but the semiconductor's middle in r²SCAN (PAW, 480 eV). A barrier joins r²SCAN's Fermi level to the bulk's HSE06 band edges through the electrostatic potential in that middle, with spin–orbit coupling in the valence edge. It is the named face's, and the interface energy is the mean of that face's and the opposite one's. The interface energy is against the bulk semiconductor and the strained contact, whose strain energy is the learned potential's, at the chemical potentials given, which are in the middle of any range that is left free, and against the pure element for any added atoms. That with no reservoir has each cell at the potentials that favour it least, of those that the two crystals allow. A relaxation has settled once its forces are under 0.12 eV/Å and the next step promises under 0.03 eV, or once they are under 0.35 eV/Å and two steps have gained under 0.03 eV.", "check_against_measurements": {"summary": "This method failed its comparison with measurements on such contacts. Against published electron barriers of 28 contacts on ZnO and β-Ga₂O₃, it was 0.57 eV off (root mean square), and 0.28 eV too low on average. The difference between two contacts was 0.75 eV off, which is worse than the 0.25 eV of predicting none, as it makes barriers vary with the metal far more than measured ones do. Compounds and interface energies are unchecked. That comparison came before the search was made to favour stoichiometric faces, and a rerun of most of its cases was still worse than predicting none. The calculated gaps of ZnO and β-Ga₂O₃ are only 2.50 and 4.19 eV, against a measured 3.35 (as quoted in Allen's thesis, University of Canterbury, 2008) and 4.88 (as quoted by Mock et al., Physical Review B 96, 245205, 2017), so hole barriers are probably too low. So these values are this method's, and aren't known to be a real contact's.", "properties": {}}, "notes": ["on this polar face the barrier is rough, as the potential's slope in the semiconductor's middle is followed in a straight line to the face", "every interface is clean and at 0 K; the search lets the outer 3 to 4 Å of each crystal mix, which for a reactive metal can take up most or all of the contact, as that may be only 11 Å thick", "the search is short and can miss the lowest arrangement, and the barriers have no image lowering or band bending", "the k-mesh is shifted to leave out the zone's centre, so states at a band's very edge aren't sampled; a negative barrier means that the Fermi level lies in the band, and its size is rough", "VASP supplied the band edges' small steps from the k-mesh to the true extrema, and the spin–orbit shift", "in choosing the cells, any more or less O than a stoichiometric face has was priced at whichever end of the semiconductor's range of chemical potentials favours it least", "the search could add or remove outer atoms, so the element that meets the contact needn't be the one that usually ends this face"], "caution": "Some of these results are doubtful; see the notes after them.", "electron_barrier_eV": -1.68, "hole_barrier_eV": 4.18, "hse06_band_gap_eV": 2.5, "interface_energy_J_per_m2": -4.93, "interface_energy_with_no_reservoir_J_per_m2": -0.19, "values_are": "means over the cells", "cells_without_a_result": 0, "barrier_standard_error_eV": 0.75, "barrier_standard_error_is": "from these cells' scatter", "chemical_potentials_against_the_elements_eV": {"Zn": -1.64, "O": -1.64, "Ti": -0.86, "Al": -1.73, "N": -1.73}, "cells": [{"contact_face": "(0001)", "contact_strains_percent": [-4.1, -4.1], "area_angstrom2": 63.6, "formula": "Al27N36O65Ti73Zn56", "electron_barrier_eV": -0.93, "hole_barrier_eV": 3.43, "interface_energy_J_per_m2": -4.44, "rough_electron_barrier_at_the_opposite_face_eV": 0.12, "k_mesh": [4, 4, 1], "largest_force_eV_per_angstrom": 0.076, "relaxation_settled": true, "thickest_mixed_layer_angstrom": 1.4, "contact_atoms": 136, "contact_atoms_over_3.6_angstrom_from_the_semiconductors": 92, "structure_from_the_learned_potential": {"lattice_angstrom": [[-1.619, 8.415, 0.0], [-6.478, -5.61, 0.0], [0.541, 4.436, 47.436]], "species": ["Ti", "Ti", "Ti", "Ti", "Ti", "Ti", "Ti", "Ti", "Ti", "N", "N", "N", "N", "N", "N", "N", "N", "N", "Ti", "Ti", "Ti", "Ti", "Ti", "Ti", "Ti", "Ti", "Ti", "O", "O", "O", "O", "O", "O", "O", "O", "Zn", "Zn", "Zn", "Zn", "Zn", "Zn", "Zn", "O", "O", "O", "O", "O", "O", "O", "Zn", "Zn", "Zn", "Zn", "Zn", "Zn", "Zn", "O", "O", "O", "O", "O", "O", "O", "Zn", "Zn", "Zn", "Zn", "Zn", "Zn", "Zn", "O", "O", "O", "O", "O", "O", "O", "Zn", "Zn", "Zn", "Zn", "Zn", "Zn", "Zn", "O", "O", "O", "O", "O", "O", "O", "Zn", "Zn", "Zn", "Zn", "Zn", "Zn", "Zn", "O", "O", "O", "O", "O", "O", "O", "Zn", "Zn", "Zn", "Zn", "Zn", "Zn", "Zn", "O", "O", "O", "O", "O", "O", "O", "Zn", "Zn", "Zn", "Zn", "Zn", "Zn", "Zn", "Zn", "Zn", "Zn", "O", "O", "O", "O", "Zn", "O", "O", "O", "Zn", "Zn", "Zn", "Ti", "O", "O", "O", "O", "O", "O", "O", "O", "Ti", "Ti", "Ti", "Ti", "Ti", "Ti", "Ti", "Ti", "Ti", "N", "N", "N", "N", "N", "N", "N", "N", "N", "Ti", "Ti", "Ti", "Ti", "Ti", "Ti", "Ti", "Ti", "Ti", "Al", "Al", "Al", "Al", "Al", "Al", "Al", "Al", "Al", "Ti", "Ti", "Ti", "Ti", "Ti", "Ti", "Ti", "Ti", "Ti", "N", "N", "N", "N", "N", "N", "N", "N", "N", "Ti", "Ti", "Ti", "Ti", "Ti", "Ti", "Ti", "Ti", "Ti", "Al", "Al", "Al", "Al", "Al", "Al", "Al", "Al", "Al", "Ti", "Ti", "Ti", "Ti", "Ti", "Ti", "Ti", "Ti", "Ti", "N", "N", "N", "N", "N", "N", "N", "N", "N", "Ti", "Ti", "Ti", "Ti", "Ti", "Ti", "Ti", "Ti", "Ti", "Al", "Al", "Al", "Al", "Al", "Al", "Al", "Al", "Al"], "cartesian_positions_angstrom": [[-4.596, 3.978, -15.363], [-5.686, -3.506, -15.352], [-3.513, -1.626, -15.341], [-4.06, 1.167, -15.341], [-6.761, 2.102, -15.339], [-1.9, 3.041, -15.341], [-2.43, 5.855, -15.337], [-6.216, -0.696, -15.335], [-1.365, 0.236, -15.336], [-4.058, -3.19, -14.186], [-5.14, 2.414, -14.165], [-2.971, 4.307, -14.159], [-2.447, 1.471, -14.148], [-4.594, -0.381, -14.147], [-6.236, -5.064, -14.149], [-6.76, -2.263, -14.149], [-1.891, -1.309, -14.144], [-7.283, 0.55, -14.13], [-6.222, 3.672, -12.975], [-5.163, -1.947, -12.975], [-3.518, 2.741, -12.964], [-4.041, 5.527, -12.955], [-1.327, 4.601, -12.904], [-1.896, 7.404, -12.906], [-2.974, -0.055, -12.898], [-0.859, 1.785, -12.89], [-5.657, 0.844, -12.884], [-4.623, 4.012, -11.911], [-5.704, -3.5, -11.831], [-6.737, 2.113, -11.775], [-1.921, 3.065, -11.75], [-2.43, 5.839, -11.712], [-4.029, 1.218, -11.698], [-6.138, -0.727, -11.689], [-1.367, 0.178, -11.689], [-4.565, -1.206, -10.276], [-2.033, -1.232, -10.243], [-2.366, 4.522, -10.029], [-3.58, 2.32, -10.007], [-6.215, 2.453, -9.916], [-5.664, -3.758, -9.887], [-4.828, 4.558, -9.762], [-1.592, -0.943, -8.358], [-4.869, -0.947, -8.357], [-1.602, 4.686, -8.236], [-6.514, -3.692, -8.168], [-3.256, 1.81, -8.145], [-6.484, 1.843, -8.109], [-4.836, 4.714, -7.743], [-6.461, -0.041, -7.586], [-3.229, -0.06, -7.576], [-0.04, 0.009, -7.556], [-1.655, 2.818, -7.536], [-3.159, 5.67, -7.447], [-4.887, -2.735, -7.417], [-4.853, 2.773, -7.376], [-4.886, -2.776, -5.479], [-6.471, -0.009, -5.607], [-3.236, -0.017, -5.613], [-4.864, 2.777, -5.443], [-0.015, 0.006, -5.593], [-1.628, 2.803, -5.573], [-3.194, 5.636, -5.498], [-6.496, -3.747, -4.895], [-1.592, 4.662, -4.894], [-4.86, -0.9, -4.887], [-6.515, 1.848, -4.902], [-1.622, -0.914, -4.887], [-3.223, 1.843, -4.895], [-4.847, 4.689, -4.916], [-6.478, -3.74, -2.929], [-1.619, 4.675, -2.929], [-4.858, -0.935, -2.929], [-6.478, 1.87, -2.929], [-1.619, -0.935, -2.929], [-3.239, 1.87, -2.929], [-4.858, 4.675, -2.929], [-4.858, -2.805, -2.296], [-6.478, 0.0, -2.296], [-3.239, 0.0, -2.296], [-4.858, 2.805, -2.296], [0.0, 0.0, -2.296], [-1.619, 2.805, -2.296], [-3.239, 5.61, -2.296], [-4.858, -2.805, -0.316], [-6.478, 0.0, -0.316], [-3.239, 0.0, -0.316], [-4.858, 2.805, -0.316], [0.0, 0.0, -0.316], [-1.619, 2.805, -0.316], [-3.239, 5.61, -0.316], [-6.478, -3.74, 0.316], [-1.619, 4.675, 0.316], [-4.858, -0.935, 0.316], [-6.478, 1.87, 0.316], [-1.619, -0.935, 0.316], [-3.239, 1.87, 0.316], [-4.858, 4.675, 0.316], [-6.478, -3.74, 2.296], [-1.619, 4.675, 2.296], [-4.858, -0.935, 2.296], [-6.478, 1.87, 2.296], [-1.619, -0.935, 2.296], [-3.239, 1.87, 2.296], [-4.858, 4.675, 2.296], [-4.858, -2.805, 2.929], [-6.478, 0.0, 2.929], [-3.239, 0.0, 2.929], [-4.858, 2.805, 2.929], [0.0, 0.0, 2.929], [-1.619, 2.805, 2.929], [-3.239, 5.61, 2.929], [-4.943, -2.736, 4.947], [-6.401, 0.028, 4.945], [-3.163, 0.041, 4.934], [-4.921, 2.851, 4.916], [-0.008, -0.03, 4.946], [-1.632, 2.795, 4.877], [-3.248, 5.55, 5.0], [-6.534, -3.772, 5.476], [-1.507, 4.649, 5.416], [-4.772, -0.871, 5.547], [-6.48, 1.885, 5.599], [-1.609, -0.968, 5.551], [-3.267, 1.917, 5.499], [-4.98, 4.709, 5.403], [-5.442, -2.415, 8.076], [-3.348, 4.527, 7.474], [-4.662, 1.116, 8.165], [-3.453, 2.382, 7.407], [-1.497, 4.415, 7.429], [-6.632, -3.783, 7.476], [-5.134, 5.102, 7.664], [-5.581, 3.632, 9.007], [-6.487, 1.83, 7.607], [-4.464, -0.78, 7.585], [-1.472, -1.197, 7.563], [-1.763, 2.564, 8.397], [-7.28, 0.245, 8.454], [-0.059, 0.046, 8.232], [-2.889, -1.502, 8.715], [-4.554, -1.915, 10.002], [-3.556, 5.656, 9.971], [-5.118, 0.916, 10.09], [-0.782, 4.707, 10.093], [-2.47, -0.034, 9.972], [-0.293, 1.868, 10.116], [-1.38, 7.476, 10.057], [-2.912, 2.803, 10.098], [-6.197, -2.191, 11.252], [-2.446, 4.389, 11.231], [-1.903, 1.504, 11.277], [-6.734, 0.642, 11.304], [-4.564, 2.473, 11.267], [-7.303, 3.425, 11.264], [-4.054, -0.317, 11.282], [-2.979, 7.166, 11.274], [-5.122, 5.292, 11.299], [-1.356, 3.114, 12.448], [-3.514, 1.24, 12.5], [-5.674, -0.628, 12.493], [-6.2, 2.188, 12.489], [-4.037, 4.048, 12.485], [-1.889, 5.921, 12.489], [-5.134, -3.429, 12.486], [-0.801, 0.305, 12.501], [-2.976, -1.575, 12.497], [-0.816, 4.669, 13.674], [-2.966, 2.806, 13.67], [-5.13, 0.932, 13.679], [-5.666, 3.741, 13.672], [-0.274, 1.873, 13.671], [-1.35, 7.477, 13.676], [-2.433, -0.01, 13.68], [-4.595, -1.872, 13.683], [-3.508, 5.607, 13.681], [-4.051, -0.313, 15.946], [-6.214, -2.183, 15.941], [-5.13, 5.297, 15.944], [-1.892, 1.558, 15.941], [-7.289, 3.429, 15.94], [-4.59, 2.494, 15.941], [-2.97, 7.166, 15.945], [-6.751, 0.619, 15.943], [-2.43, 4.36, 15.941], [-5.132, 0.931, 18.213], [-0.814, 4.67, 18.214], [-4.593, -1.874, 18.213], [-2.973, 2.801, 18.213], [-0.274, 1.866, 18.213], [-5.672, 3.736, 18.213], [-2.433, -0.004, 18.213], [-1.353, 7.476, 18.213], [-3.513, 5.605, 18.213], [-5.673, -0.626, 19.414], [-1.355, 3.114, 19.414], [-5.134, -3.431, 19.414], [-3.514, 1.244, 19.414], [-0.815, 0.309, 19.414], [-6.213, 2.179, 19.414], [-2.974, -1.561, 19.414], [-1.894, 5.919, 19.414], [-4.054, 4.049, 19.414], [-4.053, -0.314, 20.618], [-6.213, -2.184, 20.618], [-5.133, 5.296, 20.618], [-1.894, 1.556, 20.618], [-7.292, 3.426, 20.618], [-4.593, 2.491, 20.618], [-2.974, 7.166, 20.618], [-6.752, 0.621, 20.618], [-2.434, 4.361, 20.618], [-5.134, 0.937, 22.883], [-0.816, 4.676, 22.883], [-4.594, -1.868, 22.883], [-2.975, 2.806, 22.883], [-0.276, 1.872, 22.883], [-5.674, 3.741, 22.883], [-2.435, 0.002, 22.883], [-1.356, 7.481, 22.883], [-3.515, 5.611, 22.883], [-4.056, -0.312, 25.155], [-6.215, -2.182, 25.154], [-5.136, 5.298, 25.154], [-1.897, 1.558, 25.155], [-7.295, 3.428, 25.155], [-4.596, 2.493, 25.155], [-2.977, 7.168, 25.155], [-6.755, 0.623, 25.155], [-2.437, 4.363, 25.154], [-5.676, -0.622, 26.356], [-1.357, 3.118, 26.356], [-5.136, -3.427, 26.356], [-3.517, 1.248, 26.357], [-0.818, 0.313, 26.357], [-6.216, 2.183, 26.356], [-2.977, -1.556, 26.356], [-1.897, 5.923, 26.356], [-4.057, 4.053, 26.356], [-5.137, 0.936, 27.562], [-0.818, 4.676, 27.56], [-4.597, -1.869, 27.56], [-2.977, 2.807, 27.561], [-0.278, 1.872, 27.561], [-5.676, 3.742, 27.561], [-2.437, 0.002, 27.562], [-1.358, 7.481, 27.561], [-3.518, 5.611, 27.56], [-4.059, -0.314, 29.824], [-6.214, -2.178, 29.828], [-5.138, 5.3, 29.829], [-1.892, 1.563, 29.827], [-7.294, 3.43, 29.83], [-4.597, 2.496, 29.828], [-2.974, 7.166, 29.824], [-6.758, 0.624, 29.827], [-2.436, 4.366, 29.827]]}, "structure_relaxed_in_r2scan": {"lattice_angstrom": [[-1.619, 8.415, 0.0], [-6.478, -5.61, 0.0], [0.562, 4.397, 47.487]], "species": ["Ti", "Ti", "Ti", "Ti", "Ti", "Ti", "Ti", "Ti", "Ti", "N", "N", "N", "N", "N", "N", "N", "N", "N", "Ti", "Ti", "Ti", "Ti", "Ti", "Ti", "Ti", "Ti", "Ti", "O", "O", "O", "O", "O", "O", "O", "O", "Zn", "Zn", "Zn", "Zn", "Zn", "Zn", "Zn", "O", "O", "O", "O", "O", "O", "O", "Zn", "Zn", "Zn", "Zn", "Zn", "Zn", "Zn", "O", "O", "O", "O", "O", "O", "O", "Zn", "Zn", "Zn", "Zn", "Zn", "Zn", "Zn", "O", "O", "O", "O", "O", "O", "O", "Zn", "Zn", "Zn", "Zn", "Zn", "Zn", "Zn", "O", "O", "O", "O", "O", "O", "O", "Zn", "Zn", "Zn", "Zn", "Zn", "Zn", "Zn", "O", "O", "O", "O", "O", "O", "O", "Zn", "Zn", "Zn", "Zn", "Zn", "Zn", "Zn", "O", "O", "O", "O", "O", "O", "O", "Zn", "Zn", "Zn", "Zn", "Zn", "Zn", "Zn", "Zn", "Zn", "Zn", "O", "O", "O", "O", "Zn", "O", "O", "O", "Zn", "Zn", "Zn", "Ti", "O", "O", "O", "O", "O", "O", "O", "O", "Ti", "Ti", "Ti", "Ti", "Ti", "Ti", "Ti", "Ti", "Ti", "N", "N", "N", "N", "N", "N", "N", "N", "N", "Ti", "Ti", "Ti", "Ti", "Ti", "Ti", "Ti", "Ti", "Ti", "Al", "Al", "Al", "Al", "Al", "Al", "Al", "Al", "Al", "Ti", "Ti", "Ti", "Ti", "Ti", "Ti", "Ti", "Ti", "Ti", "N", "N", "N", "N", "N", "N", "N", "N", "N", "Ti", "Ti", "Ti", "Ti", "Ti", "Ti", "Ti", "Ti", "Ti", "Al", "Al", "Al", "Al", "Al", "Al", "Al", "Al", "Al", "Ti", "Ti", "Ti", "Ti", "Ti", "Ti", "Ti", "Ti", "Ti", "N", "N", "N", "N", "N", "N", "N", "N", "N", "Ti", "Ti", "Ti", "Ti", "Ti", "Ti", "Ti", "Ti", "Ti", "Al", "Al", "Al", "Al", "Al", "Al", "Al", "Al", "Al"], "cartesian_positions_angstrom": [[-4.612, 4.022, -15.368], [-5.707, -3.458, -15.358], [-3.53, -1.58, -15.371], [-4.073, 1.209, -15.343], [-6.78, 2.146, -15.346], [-1.914, 3.09, -15.36], [-2.449, 5.899, -15.355], [-6.231, -0.655, -15.344], [-1.384, 0.284, -15.342], [-4.076, -3.144, -14.188], [-5.158, 2.457, -14.16], [-2.991, 4.351, -14.161], [-2.464, 1.517, -14.146], [-4.608, -0.342, -14.15], [-6.249, -5.017, -14.148], [-6.777, -2.223, -14.149], [-1.911, -1.269, -14.157], [-7.303, 0.589, -14.135], [-6.235, 3.715, -12.98], [-5.179, -1.898, -12.981], [-3.542, 2.78, -12.973], [-4.07, 5.576, -12.987], [-1.349, 4.638, -12.926], [-1.907, 7.453, -12.934], [-2.987, -0.031, -12.902], [-0.867, 1.818, -12.905], [-5.678, 0.891, -12.904], [-4.64, 4.067, -11.907], [-5.725, -3.455, -11.82], [-6.756, 2.148, -11.768], [-1.946, 3.118, -11.731], [-2.462, 5.9, -11.724], [-4.056, 1.242, -11.732], [-6.152, -0.687, -11.73], [-1.397, 0.198, -11.712], [-4.448, -1.321, -10.282], [-1.972, -1.392, -10.259], [-2.353, 4.501, -10.068], [-3.662, 2.246, -9.989], [-6.176, 2.435, -9.911], [-5.647, -3.701, -9.864], [-4.803, 4.578, -9.733], [-1.582, -0.971, -8.339], [-4.841, -0.967, -8.344], [-1.579, 4.64, -8.246], [-6.503, -3.719, -8.133], [-3.231, 1.783, -8.122], [-6.508, 1.824, -8.092], [-4.832, 4.659, -7.657], [-6.444, -0.067, -7.606], [-3.207, -0.092, -7.583], [-0.046, -0.009, -7.542], [-1.651, 2.798, -7.523], [-3.152, 5.625, -7.473], [-4.864, -2.76, -7.412], [-4.853, 2.726, -7.377], [-4.882, -2.782, -5.466], [-6.464, -0.021, -5.608], [-3.228, -0.036, -5.604], [-4.86, 2.75, -5.43], [-0.011, 0.001, -5.572], [-1.63, 2.796, -5.552], [-3.18, 5.627, -5.504], [-6.491, -3.75, -4.898], [-1.583, 4.658, -4.899], [-4.855, -0.906, -4.89], [-6.514, 1.833, -4.906], [-1.615, -0.931, -4.891], [-3.218, 1.824, -4.898], [-4.836, 4.674, -4.938], [-6.478, -3.74, -2.929], [-1.619, 4.675, -2.929], [-4.858, -0.935, -2.929], [-6.478, 1.87, -2.929], [-1.619, -0.935, -2.929], [-3.239, 1.87, -2.929], [-4.858, 4.675, -2.929], [-4.858, -2.805, -2.296], [-6.478, 0.0, -2.296], [-3.239, 0.0, -2.296], [-4.858, 2.805, -2.296], [0.0, 0.0, -2.296], [-1.619, 2.805, -2.296], [-3.239, 5.61, -2.296], [-4.858, -2.805, -0.316], [-6.478, 0.0, -0.316], [-3.239, 0.0, -0.316], [-4.858, 2.805, -0.316], [0.0, 0.0, -0.316], [-1.619, 2.805, -0.316], [-3.239, 5.61, -0.316], [-6.478, -3.74, 0.316], [-1.619, 4.675, 0.316], [-4.858, -0.935, 0.316], [-6.478, 1.87, 0.316], [-1.619, -0.935, 0.316], [-3.239, 1.87, 0.316], [-4.858, 4.675, 0.316], [-6.478, -3.74, 2.296], [-1.619, 4.675, 2.296], [-4.858, -0.935, 2.296], [-6.478, 1.87, 2.296], [-1.619, -0.935, 2.296], [-3.239, 1.87, 2.296], [-4.858, 4.675, 2.296], [-4.858, -2.805, 2.929], [-6.478, 0.0, 2.929], [-3.239, 0.0, 2.929], [-4.858, 2.805, 2.929], [0.0, 0.0, 2.929], [-1.619, 2.805, 2.929], [-3.239, 5.61, 2.929], [-4.895, -2.737, 4.936], [-6.414, 0.008, 4.935], [-3.167, 0.029, 4.916], [-4.882, 2.864, 4.938], [0.018, -0.027, 4.93], [-1.613, 2.802, 4.876], [-3.231, 5.579, 4.958], [-6.5, -3.755, 5.459], [-1.545, 4.66, 5.478], [-4.776, -0.868, 5.547], [-6.457, 1.871, 5.563], [-1.595, -0.958, 5.536], [-3.234, 1.901, 5.481], [-4.927, 4.737, 5.488], [-5.369, -2.393, 8.095], [-3.404, 4.12, 7.712], [-4.665, 1.06, 8.18], [-3.299, 2.172, 7.44], [-1.544, 4.362, 7.46], [-6.477, -3.797, 7.452], [-5.024, 5.089, 7.66], [-5.675, 3.706, 9.036], [-6.471, 1.715, 7.565], [-4.384, -0.807, 7.568], [-1.437, -1.062, 7.555], [-1.603, 2.442, 8.44], [-7.366, 0.225, 8.457], [0.08, 0.034, 8.217], [-2.794, -1.493, 8.658], [-4.572, -1.927, 10.002], [-3.584, 5.657, 9.977], [-5.139, 0.93, 10.09], [-0.804, 4.723, 10.094], [-2.51, -0.035, 9.976], [-0.341, 1.89, 10.085], [-1.4, 7.464, 10.032], [-2.939, 2.835, 10.076], [-6.225, -2.175, 11.266], [-2.458, 4.389, 11.25], [-1.931, 1.52, 11.274], [-6.757, 0.639, 11.307], [-4.574, 2.482, 11.27], [-7.338, 3.426, 11.272], [-4.09, -0.308, 11.285], [-2.987, 7.172, 11.263], [-5.143, 5.306, 11.315], [-1.376, 3.119, 12.45], [-3.539, 1.246, 12.492], [-5.692, -0.623, 12.491], [-6.218, 2.201, 12.473], [-4.061, 4.053, 12.48], [-1.91, 5.929, 12.489], [-5.154, -3.43, 12.477], [-0.826, 0.312, 12.501], [-2.991, -1.567, 12.489], [-0.83, 4.671, 13.671], [-2.984, 2.812, 13.661], [-5.148, 0.94, 13.672], [-5.684, 3.749, 13.675], [-0.288, 1.88, 13.668], [-1.364, 7.488, 13.665], [-2.451, -0.002, 13.678], [-4.613, -1.872, 13.677], [-3.526, 5.611, 13.676], [-4.069, -0.317, 15.951], [-6.226, -2.188, 15.95], [-5.144, 5.294, 15.949], [-1.905, 1.554, 15.948], [-7.303, 3.425, 15.946], [-4.604, 2.489, 15.946], [-2.981, 7.162, 15.949], [-6.765, 0.618, 15.949], [-2.446, 4.354, 15.948], [-5.141, 0.932, 18.217], [-0.822, 4.672, 18.218], [-4.6, -1.874, 18.219], [-2.981, 2.8, 18.218], [-0.283, 1.865, 18.219], [-5.68, 3.736, 18.217], [-2.441, -0.004, 18.221], [-1.361, 7.476, 18.218], [-3.521, 5.607, 18.218], [-5.68, -0.628, 19.425], [-1.362, 3.112, 19.425], [-5.14, -3.433, 19.424], [-3.521, 1.242, 19.426], [-0.822, 0.307, 19.426], [-6.219, 2.178, 19.426], [-2.981, -1.564, 19.426], [-1.901, 5.917, 19.426], [-4.061, 4.047, 19.424], [-4.06, -0.317, 20.628], [-6.219, -2.188, 20.627], [-5.14, 5.291, 20.628], [-1.901, 1.552, 20.63], [-7.299, 3.423, 20.63], [-4.6, 2.488, 20.628], [-2.98, 7.162, 20.629], [-6.759, 0.618, 20.628], [-2.441, 4.358, 20.627], [-5.137, 0.933, 22.902], [-0.818, 4.673, 22.901], [-4.597, -1.872, 22.902], [-2.978, 2.803, 22.902], [-0.278, 1.868, 22.902], [-5.677, 3.737, 22.903], [-2.438, -0.002, 22.902], [-1.358, 7.477, 22.903], [-3.518, 5.608, 22.902], [-4.058, -0.317, 25.175], [-6.216, -2.187, 25.176], [-5.137, 5.293, 25.177], [-1.898, 1.553, 25.176], [-7.296, 3.422, 25.176], [-4.597, 2.488, 25.176], [-2.978, 7.162, 25.177], [-6.756, 0.617, 25.176], [-2.438, 4.358, 25.176], [-5.676, -0.628, 26.381], [-1.358, 3.113, 26.38], [-5.136, -3.432, 26.379], [-3.517, 1.242, 26.38], [-0.818, 0.308, 26.38], [-6.216, 2.177, 26.38], [-2.978, -1.562, 26.38], [-1.898, 5.917, 26.38], [-4.056, 4.048, 26.379], [-5.135, 0.932, 27.587], [-0.817, 4.673, 27.588], [-4.596, -1.873, 27.59], [-2.976, 2.803, 27.587], [-0.277, 1.868, 27.586], [-5.675, 3.737, 27.588], [-2.438, -0.004, 27.587], [-1.358, 7.477, 27.586], [-3.517, 5.607, 27.589], [-4.058, -0.317, 29.858], [-6.216, -2.182, 29.859], [-5.138, 5.292, 29.864], [-1.893, 1.555, 29.854], [-7.293, 3.427, 29.859], [-4.596, 2.491, 29.858], [-2.976, 7.16, 29.858], [-6.756, 0.62, 29.858], [-2.436, 4.362, 29.857]]}}, {"contact_face": "(0001)", "contact_strains_percent": [-5.8, -5.8], "area_angstrom2": 27.3, "formula": "Al8N12O29Ti26Zn24", "electron_barrier_eV": -2.43, "hole_barrier_eV": 4.93, "interface_energy_J_per_m2": -5.42, "rough_electron_barrier_at_the_opposite_face_eV": 1.39, "depth_of_the_deepest_atom_whose_bonding_differs_from_the_bulks_angstrom": 5.5, "k_mesh": [6, 6, 1], "largest_force_eV_per_angstrom": 0.083, "relaxation_settled": true, "thickest_mixed_layer_angstrom": 1.3, "contact_atoms": 46, "contact_atoms_over_3.6_angstrom_from_the_semiconductors": 28, "structure_from_the_learned_potential": {"lattice_angstrom": [[0.0, 5.61, 0.0], [-4.858, -2.805, 0.0], [-0.644, -1.516, 44.51]], "species": ["Ti", "Ti", "Ti", "Ti", "N", "N", "N", "N", "Ti", "Ti", "Ti", "Ti", "O", "O", "O", "O", "Ti", "Zn", "Zn", "Zn", "O", "O", "O", "Zn", "Zn", "Zn", "O", "O", "O", "Zn", "Zn", "Zn", "O", "O", "O", "Zn", "Zn", "Zn", "O", "O", "O", "Zn", "Zn", "Zn", "O", "O", "O", "Zn", "Zn", "Zn", "O", "O", "O", "Zn", "Zn", "Zn", "Zn", "O", "O", "O", "Zn", "Zn", "Ti", "O", "O", "O", "O", "Ti", "Ti", "Ti", "Ti", "N", "N", "N", "N", "Ti", "Ti", "Ti", "Ti", "Al", "Al", "Al", "Al", "Ti", "Ti", "Ti", "Ti", "N", "N", "N", "N", "Ti", "Ti", "Ti", "Ti", "Al", "Al", "Al", "Al"], "cartesian_positions_angstrom": [[-3.567, -0.874, -17.076], [-1.13, 3.328, -17.077], [-3.568, 1.919, -17.076], [-1.137, 0.522, -17.068], [-2.754, 3.329, -15.89], [-0.323, 1.934, -15.859], [-0.323, 4.725, -15.854], [-2.761, 0.524, -15.85], [-4.354, -2.278, -14.608], [-1.959, -0.896, -14.6], [-1.957, 1.946, -14.598], [-4.373, 0.526, -14.506], [-2.759, 3.326, -13.345], [-0.335, 1.912, -13.258], [-0.329, 4.752, -13.238], [-2.73, 0.528, -13.22], [-1.116, 0.511, -12.269], [-3.02, 3.578, -11.422], [-0.219, 1.466, -9.998], [-1.612, -0.696, -9.96], [0.007, 1.864, -8.163], [-1.611, 4.688, -8.094], [-3.241, 1.875, -8.154], [-1.667, 2.774, -7.538], [-3.26, 0.069, -7.521], [-4.782, 2.77, -7.462], [-3.244, -0.003, -5.543], [-0.002, 0.005, -5.507], [-1.614, 2.81, -5.552], [-0.004, 1.879, -4.907], [-1.628, 4.671, -4.914], [-3.228, 1.867, -4.91], [0.0, 1.87, -2.929], [-1.619, 4.675, -2.929], [-3.239, 1.87, -2.929], [-3.239, 0.0, -2.296], [0.0, 0.0, -2.296], [-1.619, 2.805, -2.296], [-3.239, 0.0, -0.316], [0.0, 0.0, -0.316], [-1.619, 2.805, -0.316], [0.0, 1.87, 0.316], [-1.619, 4.675, 0.316], [-3.239, 1.87, 0.316], [0.0, 1.87, 2.296], [-1.619, 4.675, 2.296], [-3.239, 1.87, 2.296], [-3.239, 0.0, 2.929], [0.0, 0.0, 2.929], [-1.619, 2.805, 2.929], [-3.242, 0.042, 4.966], [0.03, -0.021, 4.966], [-1.655, 2.787, 4.964], [-0.002, 1.87, 5.259], [-1.624, 4.676, 5.265], [-3.248, 1.87, 5.889], [-3.203, 1.889, 8.224], [-3.361, 3.451, 9.722], [-1.937, 1.027, 9.725], [-4.768, 0.993, 9.737], [-1.734, -0.98, 9.958], [-4.974, -0.981, 10.199], [-3.388, 1.804, 10.914], [-4.962, 1.843, 12.198], [-2.636, 0.434, 12.186], [-2.585, 3.151, 12.202], [-5.01, -0.996, 12.23], [-1.775, -0.993, 13.399], [-4.216, 0.396, 13.457], [-6.616, -1.002, 13.457], [-4.208, -2.38, 13.46], [-3.393, 1.81, 14.681], [-3.384, -0.991, 14.681], [-5.825, -2.407, 14.682], [-5.83, 0.414, 14.679], [-5.014, -0.994, 15.868], [-2.586, 3.213, 15.877], [-2.585, 0.41, 15.878], [-5.013, 1.81, 15.878], [-4.205, 0.408, 18.157], [-1.776, 1.812, 18.157], [-4.206, -2.395, 18.157], [-1.776, -0.993, 18.158], [-5.017, 1.808, 20.445], [-2.588, 3.21, 20.446], [-5.017, -0.997, 20.446], [-2.588, 0.406, 20.446], [-5.828, 0.407, 21.662], [-3.399, 1.809, 21.662], [-5.828, -2.398, 21.662], [-3.399, -0.996, 21.662], [-4.208, 0.407, 22.882], [-1.779, 1.809, 22.881], [-4.208, -2.398, 22.881], [-1.779, -0.996, 22.882], [-5.02, 1.814, 25.165], [-2.589, 3.218, 25.164], [-5.019, -0.991, 25.161], [-2.589, 0.41, 25.165]]}, "structure_relaxed_in_r2scan": {"lattice_angstrom": [[0.0, 5.61, 0.0], [-4.858, -2.805, 0.0], [-0.64, -1.515, 44.567]], "species": ["Ti", "Ti", "Ti", "Ti", "N", "N", "N", "N", "Ti", "Ti", "Ti", "Ti", "O", "O", "O", "O", "Ti", "Zn", "Zn", "Zn", "O", "O", "O", "Zn", "Zn", "Zn", "O", "O", "O", "Zn", "Zn", "Zn", "O", "O", "O", "Zn", "Zn", "Zn", "O", "O", "O", "Zn", "Zn", "Zn", "O", "O", "O", "Zn", "Zn", "Zn", "O", "O", "O", "Zn", "Zn", "Zn", "Zn", "O", "O", "O", "Zn", "Zn", "Ti", "O", "O", "O", "O", "Ti", "Ti", "Ti", "Ti", "N", "N", "N", "N", "Ti", "Ti", "Ti", "Ti", "Al", "Al", "Al", "Al", "Ti", "Ti", "Ti", "Ti", "N", "N", "N", "N", "Ti", "Ti", "Ti", "Ti", "Al", "Al", "Al", "Al"], "cartesian_positions_angstrom": [[-3.568, -0.872, -17.099], [-1.128, 3.328, -17.099], [-3.568, 1.916, -17.098], [-1.138, 0.521, -17.074], [-2.755, 3.328, -15.9], [-0.323, 1.935, -15.886], [-0.323, 4.724, -15.881], [-2.764, 0.524, -15.873], [-4.354, -2.277, -14.639], [-1.958, -0.899, -14.626], [-1.956, 1.95, -14.622], [-4.373, 0.525, -14.553], [-2.765, 3.33, -13.369], [-0.349, 1.9, -13.305], [-0.332, 4.76, -13.28], [-2.716, 0.53, -13.256], [-1.115, 0.502, -12.275], [-2.977, 3.611, -11.468], [-0.093, 1.429, -10.003], [-1.653, -0.673, -9.936], [-0.004, 1.863, -8.154], [-1.62, 4.691, -8.069], [-3.255, 1.87, -8.083], [-1.67, 2.775, -7.546], [-3.272, 0.058, -7.507], [-4.804, 2.78, -7.456], [-3.248, -0.007, -5.52], [-0.007, 0.006, -5.49], [-1.615, 2.808, -5.542], [-0.01, 1.88, -4.907], [-1.63, 4.668, -4.916], [-3.23, 1.869, -4.92], [0.0, 1.87, -2.929], [-1.619, 4.675, -2.929], [-3.239, 1.87, -2.929], [-3.239, 0.0, -2.296], [0.0, 0.0, -2.296], [-1.619, 2.805, -2.296], [-3.239, 0.0, -0.316], [0.0, 0.0, -0.316], [-1.619, 2.805, -0.316], [0.0, 1.87, 0.316], [-1.619, 4.675, 0.316], [-3.239, 1.87, 0.316], [0.0, 1.87, 2.296], [-1.619, 4.675, 2.296], [-3.239, 1.87, 2.296], [-3.239, 0.0, 2.929], [0.0, 0.0, 2.929], [-1.619, 2.805, 2.929], [-3.241, 0.038, 4.969], [0.031, -0.02, 4.968], [-1.659, 2.783, 4.972], [-0.003, 1.87, 5.249], [-1.622, 4.674, 5.246], [-3.244, 1.868, 5.904], [-3.268, 1.866, 8.267], [-3.357, 3.459, 9.721], [-1.933, 1.014, 9.726], [-4.767, 0.996, 9.721], [-1.732, -0.982, 9.952], [-4.973, -0.984, 10.186], [-3.379, 1.805, 10.946], [-4.961, 1.851, 12.177], [-2.638, 0.43, 12.176], [-2.578, 3.149, 12.188], [-5.009, -0.993, 12.218], [-1.771, -0.993, 13.39], [-4.214, 0.396, 13.452], [-6.611, -0.999, 13.456], [-4.208, -2.378, 13.457], [-3.391, 1.811, 14.656], [-3.382, -0.989, 14.665], [-5.822, -2.407, 14.667], [-5.829, 0.415, 14.667], [-5.011, -0.993, 15.858], [-2.584, 3.214, 15.867], [-2.581, 0.41, 15.868], [-5.011, 1.81, 15.867], [-4.202, 0.41, 18.163], [-1.774, 1.814, 18.163], [-4.203, -2.395, 18.164], [-1.774, -0.992, 18.161], [-5.013, 1.814, 20.452], [-2.583, 3.217, 20.451], [-5.012, -0.99, 20.452], [-2.583, 0.412, 20.452], [-5.824, 0.409, 21.674], [-3.395, 1.811, 21.673], [-5.824, -2.396, 21.673], [-3.395, -0.994, 21.674], [-4.207, 0.406, 22.895], [-1.778, 1.808, 22.894], [-4.207, -2.4, 22.895], [-1.778, -0.997, 22.895], [-5.017, 1.81, 25.186], [-2.587, 3.214, 25.184], [-5.016, -0.995, 25.182], [-2.587, 0.406, 25.185]]}}], "notes_on_the_results": {"notes": ["in cells 1 and 2 one or more of the contact's atoms have at least four O neighbours, as in their oxide, which the mixed layer's thickness can miss; the barrier is that of this reacted interface", "in cells 1 and 2 the two interfaces together hold much more O than the semiconductor's formula gives, as the search could add and remove atoms; a real contact with less O to draw on could have another barrier", "at electron barriers under 0.37 eV the Fermi level is inside r²SCAN's own conduction band, whose electrons may hold the barrier up", "a negative interface energy may mean that the two crystals gain by reacting, or may come from where a free chemical potential was put in its range. The barrier is that of the arrangements found, and another search could give a different one", "the search could add or remove atoms at the chemical potentials given, as if from a reservoir, and the interface energy includes what that gained; had the two crystals been their only source, with pure elements left over, the same cells would give −0.19 J/m², or less if those elements reacted in turn"]}, "run_times": ["structure search with the learned potential PET-MAD, 2 runs (99 to 257 atoms): 560 to 1,455 s each on 16 vCPUs (AMD EPYC).", "r²SCAN relaxation in our DFT code, 2 runs (99 to 257 atoms): 443 to 523 s each on 16 vCPUs (AMD EPYC, Intel Xeon).", "r²SCAN single point in our DFT code (257 atoms): 747 s on 60 vCPUs (AMD EPYC).", "r²SCAN single point in our DFT code (99 atoms): 453 s on 16 vCPUs (Intel Xeon)."]}